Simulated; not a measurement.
{"formula": "Ba2AuSn3", "space_group": "Fmmm", "property": "Mössbauer parameters", "of": {"nucleus": "119Sn"}, "method": {"name": "r²SCAN", "program": "dft", "known_error": "In our tests its isomer shifts missed 27 measured ones by 0.12 mm/s on average, and its splittings were typically a quarter off, and too large for tin(II)."}, "notes": ["The parameters are for atoms at rest. Velocities are for the γ ray of 23.87 keV. The splitting has the sign of eQVzz, for the excited level's tabulated quadrupole moment Q of −132 mb (Stone, IAEA, INDC(NDS)-0833, 2021). A site's number counts its element's sites in the structure's order.", "The isomer shift is against CaSnO₃ or SnO₂, from the density at the nucleus by a straight line that is fitted to the measured shifts of 27 sites. How well it ranks similar crystals hasn't been tested.", "Spin–orbit coupling is left out, which can move the gradients at and beside Au and Sn. In our tests it moved some heavy elements' by next to nothing, and Bi's in Bi₂Se₃ by over half.", "Where the asymmetry is near 1, the signs and Vzz's axis say little."], "structure": {"cell": {"a": 9.613, "b": 10.168, "c": 16.61}, "sites": [["Ba", "8f", 0.25, 0.25, 0.25], ["Ba", "8h", 0, 0.2465, 0], ["Au", "8i", 0, 0, 0.3333], ["Sn", "8i", 0, 0, 0.171], ["Sn", "16n", 0.2424, 0, 0.4146]], "relaxed_in": "r²SCAN", "starting_structure": "a calculated one from the Open Quantum Materials Database"}, "values": {"sites": {"Sn1": {"isomer_shift_mm_per_s": 1.95, "quadrupole_splitting_mm_per_s": 1.29, "Vzz_1e21_V_per_m2": -14.2, "asymmetry": 0.8, "Vzz_axis": "along b"}, "Sn2": {"isomer_shift_mm_per_s": 1.96, "quadrupole_splitting_mm_per_s": -1.07, "Vzz_1e21_V_per_m2": 11.2, "asymmetry": 0.96, "Vzz_axis": "at 86° to its shortest bond (to Au)"}}, "mean_isomer_shift_mm_per_s": 1.96}, "ground_state": {"method": "r²SCAN", "program": "dft", "energy_above_hull_meV_per_atom": 0, "magnetic_order": "none"}, "notes_on_the_results": {"notes": ["By Löwdin's projections, Sn1's valence shell holds 1.39 s and 2.97 p electrons, of which the p orbital along the axis of Vzz holds 1.17 electrons, and the two across it 0.90 each on average; Sn2's valence shell holds 1.39 s and 2.93 p electrons, of which the p orbital along the axis of Vzz holds 0.82 electrons, and the two across it 1.06 each on average. These counts move charge from anions to cations, so they compare only between sites with like neighbours, and to about 0.03 electron. In our tests such counts followed large changes of a gradient, but not always those of about 10%. In a few test crystals an s electron was worth about +3.6 mm/s of shift, and a p electron −0.4."]}, "run_times": {"this_property": ["r²SCAN single point with electric field gradients (12 atoms, 512 k-points): 22 s on 16 vCPUs (AMD EPYC).", "r²SCAN single point with electric field gradients (12 atoms, 200 k-points): 23 s on 4 vCPUs (AMD EPYC).", "r²SCAN single point (12 atoms, 200 k-points): 47 s on 4 vCPUs (AMD EPYC).", "Together these used 11 vCPU-minutes."]}}